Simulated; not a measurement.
{"formula": "Fe5IrAl6", "space_group": "Cmmm", "property": "magnetic moments under pressure", "method": {"name": "r²SCAN, from cells of slightly less and more volume with the shape and atoms relaxed, at 0 K", "program": "dft", "known_error": "In our tests of r²SCAN on three strongly magnetic metals, the net moment's fall with pressure was within 12% of the measured one in two of them, but three times too small in YFe₂, and in 29 crystals whose d ln m/d ln V was 1 or more, another meta-GGA found no magnetic order in half, and typically differed by a factor of two in the rest."}, "notes": ["The values leave out spin–orbit coupling.", "The remaining notes are on the crystal's structure and ground state.", "r²SCAN puts the magnetic metals Cr, Fe and Co too low in energy beside many of their compounds, so one that has been made can seem unstable, most of all where that element is among its competing phases.", "r²SCAN can give a metal moments that are too large, or that the real one lacks, and can choose the wrong order."], "values": {"log_moment_slope_with_log_volume": 1.32, "hydrostatic_bulk_modulus_GPa": 151}, "structure": {"cell": {"a": 3.935, "b": 11.798, "c": 6.581}, "sites": [["Fe", "2a", 0, 0, 0], ["Fe", "4i", 0, 0.3347, 0], ["Fe", "4j", 0, 0.3323, 0.5], ["Ir", "2d", 0, 0, 0.5], ["Al", "4l", 0, 0.5, 0.2501], ["Al", "8n", 0, 0.1686, 0.2488]], "relaxed_in": "r²SCAN", "starting_structure": "a calculated one from the Alexandria database"}, "ground_state": {"method": "r²SCAN", "program": "dft", "energy_above_hull_meV_per_atom": 48, "magnetic_order": "antiferromagnetic"}, "notes_on_the_results": {"notes": ["With 2% less and more volume (steps of 0.02 in ln V), and the shape and atoms relaxed, in the same magnetic order, the pressure changes by +3.16 and −2.89 GPa, which is a bulk modulus of 151 GPa. Each 1% of volume changes a by 0.27%, b by 0.26% and c by 0.46%.", "The integral of the spin density's size, which is 1.01 μB per atom, changes by −2.65% when squeezed and by +2.65% when stretched, so d ln m/d ln V is 1.32."]}, "run_times": {"this_property": ["r²SCAN relaxation in a fixed cell, 6 runs (24 atoms, 270 k-points, spin-polarised): from 17 s (1 step) to 51 s (4 steps) on 16 vCPUs (AMD EPYC), summing to 3.4 min."]}}